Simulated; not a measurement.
{"formula": "AgIBr4", "space_group": "C2/c", "property": "refractive index and optical absorption", "method": {"name": "r²SCAN+rVV10 by independent particles, moved to HSE06's gap, without excitons, local fields, phonons or spin–orbit coupling", "program": "dft", "known_error": "In our tests on 54 crystals with direct gaps over 1.2 eV, it missed the refractive index measured below the gap by 3% on average, while Abbe numbers were about a quarter too high, and absorption near the edge was often only half the measured."}, "notes": ["Local fields would lower the index and the absorption most for light polarised perpendicular to its layers. In our tests on four layered semiconductors, that index less the one within the layers was 0.2 to 0.6 too high, so a large birefringence may be half the real one, and a small one many times too small or of the wrong sign. If p, d or f levels of I form a band edge, spin–orbit coupling mixes them, which can brighten a weak or forbidden transition, though not one that parity forbids.", "The onsets share the error of HSE06's gap. In our tests on 80 compounds of Cu or Ag, HSE06 missed the measured gap by 0.35 eV on average, and was usually too narrow.", "Coordinates of k are in the reciprocal axes of the conventional cell.", "The remaining notes are on the crystal's structure and ground state.", "r²SCAN+rVV10 puts Cu's and Ag's filled d levels too high, so such a compound's gap is typically 1 to 2 eV too narrow, and can close."], "caution": "Some of these results are doubtful; see the notes after them.", "structure": {"cell": {"a": 7.306, "b": 14.763, "c": 7.266, "beta": 88.84}, "sites": [["Ag", "4e", 0, 0.253, 0.25], ["I", "4e", 0, 0.8749, 0.25], ["Br", "8f", 0.1929, 0.125, 0.0639], ["Br", "8f", 0.1827, 0.3757, 0.4501]], "relaxed_in": "r²SCAN+rVV10", "starting_structure": "a calculated one from the Alexandria database"}, "values": {"refractive_index_at_long_wavelengths": 2.46, "electronic_permittivity": 6.06, "refractive_index_at_589_nm": 2.84, "refractive_index_at_589_nm_by_polarisation": {"along b": 1.9, "at 21° from c": 3.19, "at 20° from a": 3.22}, "birefringence_at_long_wavelengths": 0.907, "birefringence_at_589_nm": 1.323, "abbe_number": null, "onset_of_direct_absorption_at_1_per_μm_eV": 2.47, "onset_above_band_gap_eV": 0.04, "onset_of_direct_absorption_at_10_per_μm_eV": 2.66, "direct_absorption_at_589_nm_per_μm": 0, "efficiency_of_an_ideal_solar_cell_0.5_μm_thick_by_direct_absorption_percent": 12.9}, "ground_state": {"method": "r²SCAN+rVV10", "program": "dft", "energy_above_hull_meV_per_atom": 20, "magnetic_order": "none"}, "notes_on_the_results": {"notes": ["Every transition is moved up by 0.76 eV, which makes the least direct gap 2.47 eV, as in HSE06. The band gap in HSE06 is 2.42 eV, and without phonons nothing is absorbed between the two.", "The transition across r²SCAN+rVV10's least direct gap, at a point near k = (0.42, 0.22, 0.06), is weak: its Kane energy 2|p|²/m is 0.13 eV, as a mean over polarisations. The first transition at that point whose mean Kane energy is 1 eV or more lies 1.36 eV higher.", "The polarisations' onsets lie close together: their spread, from where one reaches 1 per μm to where all do, is 0.07 eV.", "Up to 9 eV, the mean ε₂, smoothed by 0.1 eV, has peaks of 10 at 3.5 eV and 9.4 at 4.2 eV.", "The mean index rises by 0.6040 from 656 to 486 nm, for an Abbe number of 3.0, which doesn't count, since the crystal absorbs at or near those wavelengths.", "Sunlight (AM1.5G) offers 7.2 mA/cm² above the band gap of 2.42 eV, of which a film 500 nm thick on a mirror, with no reflection at its front, absorbs 6.6. With only the radiative loss of a perfect absorber with that gap, a film's efficiency would be 12.9%.", "Spin–orbit coupling, which is left out, narrows the least direct gap by 0.07 eV, and may move the onsets by as much.", "The remaining notes are on the crystal's structure and ground state.", "Another structure of this formula, one built by analogy with a form of AgAuCl₄, in space group C2/c too but with its atoms arranged differently, lies 14 meV per atom below the crystal."]}, "run_times": {"this_property": ["HSE06 single point with band energies (12 atoms, 32 k-points, bands at 7 k-points): 38 s on 16 vCPUs (Intel Xeon).", "r²SCAN+rVV10 single point with independent-particle optics (12 atoms, 48 k-points, 132 bands, k·p interpolation between the k-points): 1.8 min on 4 vCPUs (Intel Xeon).", "r²SCAN+rVV10 single point with independent-particle optics (12 atoms, 48 k-points, 1 k-point for the optics, 24 empty bands): 60 s on 4 vCPUs (Intel Xeon).", "Together these used 21 vCPU-minutes."]}}